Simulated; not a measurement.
{"formula": "AgF3", "space_group": "P6_122", "property": "spin–orbit splittings at the band edges", "method": {"name": "r²SCAN with spin–orbit coupling", "program": "dft", "known_error": "In our tests on 11 semiconductors with no atom heavier than tellurium, r²SCAN's split-off energies were typically 5% under the measured ones (in Carrier and Wei, arXiv:cond-mat/0403409), while its gaps are usually too narrow, and its spin splittings have had only one test against measurement (Sakano et al., arXiv:1205.3005)."}, "notes": ["The bands, and so the gap, were made self-consistent with spin–orbit coupling, with no atom moved.", "Coordinates of k are in the reciprocal axes of the conventional cell.", "The remaining notes are on the crystal's structure and ground state.", "In our tests on oxides and fluorides of Cu or Ag that is beyond divalent, the gap in r²SCAN was typically 45 to 65% narrower than HSE06's, which may itself be too wide."], "caution": "Some of these results are doubtful; see the notes after them.", "structure": {"cell": {"a": 5.032, "c": 15.417}, "sites": [["Ag", "6b", 0.2792, 0.5584, 0.25], ["F", "6a", 0.2316, 0, 0], ["F", "12c", 0.1315, 0.4615, 0.6634]], "relaxed_in": "r²SCAN", "starting_structure": "a calculated one from the Materials Project"}, "values": {"r²SCAN_gap_without_the_coupling_eV": 0.68, "r²SCAN_gap_with_the_coupling_eV": 0.67, "valence_top_at": "near k = (0, 0, 0.04)", "conduction_bottom_at": "M", "valence_spin_splitting_meV": 7, "valence_spin_splitting_coefficient_α_eV_Å": 0.2, "conduction_spin_splitting_meV": 0, "conduction_spin_splitting_coefficient_α_eV_Å": 0.09}, "ground_state": {"method": "r²SCAN", "program": "dft", "energy_above_hull_meV_per_atom": 0, "magnetic_order": "none"}, "notes_on_the_results": {"notes": ["r²SCAN's gap with the coupling, 0.67 eV, is well under HSE06's with spin–orbit coupling, 2.04, which can make the spin splittings many times too large.", "Without the coupling, neither edge is a threefold level that lies clear of the other bands, so no split-off energy is given.", "Spins at the valence edge: the band's two branches lie 6.8 meV apart. The edge lies 0.017 Å⁻¹ from Γ, where time reversal makes them meet, and 1.9 meV higher than the band there. Near Γ they part by 2αk, with a linear coefficient α of 0.20 eV Å along [0 0 1] and 0.06 across it. The spins point towards the point or away from it, in a radial pattern, one way where k lies along [0 0 1] and the other way where it lies across that. Their component along any one axis makes up at most 85% of their squared length, with each direction of k weighted by its splitting squared. Rashba's pattern makes up 0% of the spins' squared length, with the same weights.", "Spins at the conduction edge: the band's two branches lie within 1 meV of each other. Near M they part by 2αk, with a linear coefficient α of 0.09 eV Å across [0 1 0] and under 0.05 along it. The spins point towards the point or away from it, in a radial pattern, one way where k lies along [0 0 1] and the other way where it lies across that. Their component along any one axis makes up at most 48% of their squared length, with each direction of k weighted by its splitting squared. Rashba's pattern makes up 0% of the spins' squared length, with the same weights."]}, "run_times": {"this_property": ["r²SCAN+SOC single point with band energies (24 atoms, 54 k-points, with a search for the band edges over many further k-points): 68 s on 16 vCPUs (AMD EPYC)."]}}